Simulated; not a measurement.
{"formula": "K5AgO2S", "space_group": "P4/mmm", "property": "point defect", "of": {"defect": "Ni on Ag's site"}, "method": {"name": "r²SCAN+rVV10 supercell at one k-point, searched from several starting structures in PBEsol, corrected for its size, and set against HSE06's band edges", "program": "VASP 6.6.1, with our DFT code for the band edges and the permittivity, and pydefect 0.10.1 for the correction", "known_error": "Twenty-nine levels of Ti to Cu, nearly all in tetrahedral semiconductors, were 0.2 eV from measured ones on average, but both in gaps of over 3.5 eV were 0.8 too high; formation energies were 0.5 eV off for Schottky and Frenkel pairs, nearly all in halides, and a like calculation of neutral oxygen vacancies was 0.8 eV off."}, "notes": ["Charges from +3 to −1 were calculated, in a supercell of 54 atoms whose images lie 11.6 Å apart. There, at one mean-value k-point, away from Γ, VASP relaxed 22 defect structures with PBEsol, and then, with r²SCAN+rVV10, the best at each charge that the defect held. A relaxation stops, often at its first step in the second functional, once it is predicted to gain under 4 meV more in the first or 8 meV in the second, and that gain is counted. One that runs out of steps may have up to 50 meV left. The size correction (after Kumagai and Oba) uses a static permittivity of 7.2 to 8.4 by axis.", "Only the nearest neighbours are listed, so longer bonds may be left out.", "The remaining notes are on the crystal's structure and ground state.", "r²SCAN+rVV10 puts Cu's and Ag's filled d levels too high, so such a compound's gap is typically 0.6 to 1.1 eV too narrow, and can close."], "caution": "Some of these results are doubtful; see the notes after them.", "values": {"stable_charges": null, "transition_levels": null, "formation_energy_with_fermi_level_at_valence_band_top_eV": null, "formation_energy_with_fermi_level_in_mid_gap_eV": null}, "structure": {"cell": {"a": 5.166, "c": 9.114}, "sites": [["K", "1a", 0, 0, 0], ["K", "4i", 0, 0.5, 0.2394], ["Ag", "1b", 0, 0, 0.5], ["O", "2g", 0, 0, 0.2803], ["S", "1c", 0.5, 0.5, 0]], "relaxed_in": "r²SCAN+rVV10", "starting_structure": "a calculated one from the Open Quantum Materials Database"}, "ground_state": {"method": "r²SCAN+rVV10", "program": "our DFT code", "energy_above_hull_meV_per_atom": 33, "magnetic_order": "none"}, "notes_on_the_results": {"notes": ["The band edges are HSE06's, by our DFT code, 2.9 eV apart. Aligned by the mean electrostatic potential, HSE06's valence-band top lies 0.70 eV below r²SCAN+rVV10's, and its conduction-band bottom 0.47 eV above r²SCAN+rVV10's, whose gap is 1.76 eV with the supercell's settings. Unless it is said below, a deep level stays put while those edges move, so its depth changes by that edge's shift.", "The defect's levels aren't settled, since at a charge of −1 a run didn't finish or didn't settle.", "The study goes on without counting those runs of the defect, so none of the numbers below is settled. As the Fermi level rises through the gap, the defect's charge goes from +1 to 0. (+1/0) lies 1.38 eV above the valence-band top and 1.55 eV below the conduction-band bottom.", "At a charge of +1, with two unpaired electrons and 65% of the atoms' spin on one Ni, it has 2 O at 1.69 Å, where Ag had 2 O at 2.00 Å. At a charge of 0, with one unpaired electron and 78% of the atoms' spin on one Ni, it has 2 O at 1.75 Å, where Ag had 2 O at 2.00 Å.", "Formation energy, not settled: −0.17 eV with the Fermi level in mid-gap (−1.55 eV at the valence-band top and −0.17 eV at the conduction-band bottom), under the conditions of growth that favour the defect most, with chemical potentials, counted from the elements at 0 K, of −0.45 eV for Ni and 0.00 eV for Ag, in equilibrium with elemental Ag, solid K₂O from the Materials Project, solid K₂S from the Materials Project, solid K₂SO₄ from the Materials Project and solid K₉Ni₂O₇ from the Materials Project. Where the energy is below zero, the defect would form until it had moved the Fermi level. These energies put the crystal 33 meV per atom above its competing phases of other formulas, so it is taken as level with them, which narrows the chemical potentials' range or fixes them.", "At a charge of +1 the defect can capture an electron from the conduction-band bottom, which frees 1.55 eV. Its luminescence isn't settled, since its levels aren't, so these numbers are only for information. The atoms then move, by 3.9 amu^½ Å in mass-weighted distance, and give 0.69 eV to phonons, so the emission peaks at 0.87 eV. Of that relaxation, 0.39 eV is the correction for the cell's size, mostly for the ions' polarisation beyond it. The motion and its forces are only those within the cell. By the forces that set off that motion, the phonons' mean energy is 67 meV, and so the Huang–Rhys factor is 10. That makes the band 0.51 eV wide at half its height in the cold, and 0.54 eV at 300 K. The two states' parabolas cross 0.27 eV up, which is the classical barrier to capture without light. Any error in HSE06's gap passes into these energies.", "At a charge of −1 at least one starting structure didn't settle, or rearranged the whole cell, and is left out. Where Ni has a partly filled d or f shell, its levels are less sure, since r²SCAN misplaces such a shell. At a charge of −1 a state with two unpaired electrons lay lowest in PBEsol, but had some of its charge in a band. So the one that was kept, with no unpaired electrons, may be an excited state, and that charge more stable than it seems."]}, "run_times": {"this_property": ["Our DFT code, r²SCAN single point, 2 runs (9 atoms): 5 s (75 k-points) and 7 s (150 k-points) on 4 vCPUs.", "Our DFT code, r²SCAN single point with band energies, 3 runs (9 atoms): from 5 s (75 k-points, bands at 22 k-points) to 15 s (75 k-points, bands at 45 k-points) on 4 vCPUs (Intel Xeon), summing to 34 s.", "Our DFT code, HSE06 single point with band energies (9 atoms, 75 k-points, bands at 3 k-points): 51 s on 16 vCPUs (Intel Xeon).", "Our DFT code, r²SCAN DFPT Γ-point phonons, permittivity and Born charges with their ground state (9 atoms, 64 k-points, further k-points of its own for the field's response): 59 s on 4 vCPUs (Intel Xeon Platinum 8488C).", "pydefect, finite-size charge corrections, 23 runs: 2 to 6 s each on 4 vCPUs (AMD EPYC), summing to 66 s.", "Its runs, timed or not, include those on the perfect crystal, and any on an element, but not those behind its hull of competing phases."]}}